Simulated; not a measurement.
{"formula": "Ag2NiTi2Se6", "space_group": "P-31m", "property": "relaxed structure and formation energy", "method": {"name": "r²SCAN", "program": "dft", "known_error": "On compounds other than oxides and halides in our tests, it missed measured formation enthalpies by 0.06 eV per atom and volumes by 1.6% on average. Its competing phases and elements may have used any of our builds. Put on one zero, their energies agreed within 0.13 meV per atom in nine of ten, but about one magnetic run in fifty ended in another state."}, "notes": ["A learned potential took the relaxation's first steps, and DFT finished it. No distortion of lower symmetry was looked for, except any that an order of spins or orbitals brings, so the crystal may be unstable against one.", "The hull is built from a list of measured and predicted phases of these elements, in the same method. Most of those were relaxed by a learned potential and then loosely by DFT, which in a few left the potential's cell as it was.", "In our tests the cohesive energies of 22 transition metals missed by 0.4 eV per atom on average, and a compound carries its elements' errors in proportion.", "Our list of phases has no other structure of this formula, so none was compared.", "Its gap is called direct or indirect in the zone of the magnetic cell, which is twice as large as the crystal's primitive cell and folds its bands.", "r²SCAN's large moments can open a gap in a chalcogenide or pnictide of Fe, Co or Ni that is really a metal, as FeSe is, though a real gap may also be over twice as wide.", "r²SCAN can choose the wrong magnetic order, or give one to a crystal that really has none."], "values": {"formation_energy_eV_per_atom": -0.758, "energy_above_hull_meV_per_atom": 52, "cohesive_energy_eV_per_atom": 3.93, "band_gap_eV": 0.29, "gap_is_direct": false, "least_direct_gap_eV": 0.53, "density_g_per_cm3": 6.08, "volume_Å3_per_atom": 20.95, "magnetic_order": "antiferromagnetic", "kind_of_order_is_decided_in_this_method": true, "net_moment_μB_per_formula_unit": 0.0, "dimensions_of_bonding": 3, "is_polar": false, "nearest_neighbours_Å": {"Ni–Se": 2.53, "Ti–Se": 2.58, "Ag–Se": 2.83}, "neighbours": {"Ag": "6 Se at 2.83 Å and 2 Ti at 3.29 Å [AgSe₆ octahedron, angles 82 to 99°]", "Ni": "6 Se at 2.53 Å [NiSe₆ octahedron]", "Ti": "6 Se at 2.58 Å and 2 Ag at 3.29 Å [TiSe₆ octahedron]", "Se": "1 Ni at 2.53 Å, 2 Ti at 2.58 Å and 2 Ag at 2.83 Å"}, "shortest_distances_of_other_pairs_Å": {"Ag–Ag": 3.67, "Ni–Ti": 3.67, "Ti–Ti": 3.67}, "lowest_mixture_of_other_formulas": [{"formula": "TiSe2", "space_group": "P-3m1", "share_of_atoms": 0.545, "formation_energy_eV_per_atom": -1.297, "structure_is_from": "the Materials Project"}, {"formula": "Ni3Se4", "space_group": "Fd-3m", "share_of_atoms": 0.212, "formation_energy_eV_per_atom": -0.368, "structure_is_from": "the Materials Project"}, {"formula": "Ag2Se", "space_group": "P2_12_12_1", "share_of_atoms": 0.182, "formation_energy_eV_per_atom": -0.132, "structure_is_from": "the Materials Project"}, {"formula": "Ag", "share_of_atoms": 0.061}], "energy_above_that_mixture_meV_per_atom": 52}, "structure": {"cell": {"a": 6.362, "c": 6.576}, "sites": [["Ag", "2c", "1/3", "2/3", 0], ["Ni", "1b", 0, 0, 0.5], ["Ti", "2d", "1/3", "2/3", 0.5], ["Se", "6k", 0.3259, 0, 0.2807]], "relaxed_in": "r²SCAN", "before_relaxation": {"source": "a calculated one from the Alexandria database", "space_group": "P-31m", "cell": {"a": 6.375, "c": 6.569}, "sites": [["Ag", "2c", "1/3", "2/3", 0], ["Ni", "1b", 0, 0, 0.5], ["Ti", "2d", "1/3", "2/3", 0.5], ["Se", "6k", 0.3206, 0, 0.2809]]}}, "notes_on_the_results": {"notes": ["Through its 6 Se, Ag shares faces with 2 Ti, edges with 3 Ag, and corners with 6 Ni and 6 Ti. Through its 6 Se, Ni shares edges with 6 Ti, and corners with 12 Ag. Through its 6 Se, Ti shares faces with 2 Ag, edges with 3 Ni and 3 Ti, and corners with 6 Ag.", "The formation energy is relative to fcc Ag, ferromagnetic fcc Ni, ω-Ti (lower in r²SCAN than its usual form) and trigonal Se."]}, "run_times": {"relaxation_and_ground_state": ["The learned potential PET-OMat, first guess at the structure, which DFT may not use (11 atoms): 9 s on 4 vCPUs (Intel Xeon).", "r²SCAN single point, 5 runs: from 11 s (11 atoms, 96 k-points, light settings) to 45 s (11 atoms, 192 k-points, spin-polarised) on 4 vCPUs (Intel Xeon), summing to 2.2 min.", "r²SCAN single point, 3 runs (22 atoms, spin-polarised): from 17 s (48 k-points, light settings) to 47 s (96 k-points) on 16 vCPUs (Intel Xeon), summing to 85 s.", "r²SCAN relaxation (11 atoms, 96 k-points, spin-polarised, 5 steps): 17 s on 16 vCPUs (Intel Xeon).", "r²SCAN single point with band energies, 2 runs (22 atoms, 96 k-points, spin-polarised): 24 s (bands at 9 k-points) and 1.8 min (bands at 54 k-points) on 16 vCPUs (Intel Xeon).", "Together these used 71 vCPU-minutes."]}}